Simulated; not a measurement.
{"property": "hyperfine couplings of a paramagnetic defect, as ESR and ENDOR would see them", "host": "bixbyite In₂O₃", "formula": "In2O3", "defect": "Y on a site of In", "symbol": "Y_In", "charge": 1, "spin_S": "1/2", "lies_on": "site 2 of In's 2 kinds (6 O at a mean 2.19 Å in the crystal)", "method": "Every coupling is calculated by DFT, and not measured, in the plane-wave PAW program VASP 6.6.1 (a patched build), with the tensors as in Szász, Hornos, Marsman and Gali (Phys. Rev. B 88, 075202). Each is under its method's name: the screened hybrid HSE06; DD-PBE0, an unscreened hybrid with a share of 1/ε∞ = 0.232 of exact exchange (with ε∞ from r²SCAN in our DFT code); the meta-GGA r²SCAN; or the GGA PBEsol. With less exact exchange a trapped carrier tends to spread further. The cell has 160 sites, on r²SCAN's lattice from our DFT code, with the Γ point alone, a cutoff of 400 eV and the PAW files In_d, O and Y_sv. The starting structure and the spin came from an earlier search over sites, shapes and spins, in r²SCAN and HSE06 in our DFT code. HSE06 relaxed it at that spin, aiming at forces under 0.05 eV/Å. Each method was then made self-consistent at that one structure and spin, from HSE06's orbitals. The contact term includes VASP's perturbative term for the core's polarisation at O, which VASP finds with a GGA's potential in every method. It leaves out the frozen core's polarisation at In and Y. The calculation is scalar-relativistic, with no spin–orbit coupling, and so has no g shift and no orbital term. It has no vibrations either. Nuclear spins, moments and abundances are from EasySpin's table, after Stone (IAEA INDC(NDS)-0658 and 0650).", "lab_check": "For nuclei other than transition-metal guests' own, the method passed its check against 73 measured couplings of 45 centres: HSE06's median error in a coupling's size was 7%, with 65 within 30%. DD-PBE0's was 7%, r²SCAN's 10% and PBEsol's 19%. HSE06's median error in 16 measured quadrupole couplings' sizes was 8%, and 58 of 71 centres had the point group of their source's model. Signs weren't checked, and many of the measured values were read from abstracts or from others' tables. Another 8 measured centres have no finished calculation.", "known_error": "In tests in HSE06 on a few centres, the largest coupling of the atom with the most spin changed by up to 7% in a cell twice as large (5 centres, in SiC, AlN, Si₃N₄ and HfO₂), by up to 3% with a higher cutoff and finer grids (9 centres), and by under 1% when relaxed further (10). In the first two of those tests, weaker couplings changed by up to 11% and 6%. All of those were at the Γ point. For five more centres in smaller cells of InGaZnO₄, In₂O₃ and ZnO, three of them at a mean-value point, the higher cutoff and finer grids changed none by over 4%. In narrower gaps the spin reaches further, and the errors are larger: for Se⁺ in Si, in PBEsol, 512 sites on a mesh changed the nearest Si's coupling by about 20%, and a weaker one by over a factor of two. Each PAW file was tested on a few small radicals or free ions, against all-electron X2C in PySCF in the same functional, with the coupling's operator by our own code. Each isotope below has VASP's error in a for the worst test with s-like spin, and for the worst with pure p or d spin, whose a comes from polarisation alone, where there was such a test. Those errors are percentages of the all-electron HSE06 value, and a positive one lies on the side away from zero. With p or d spin, much of r²SCAN's and PBEsol's difference from HSE06 in a is this error in the core's treatment, so b and the atoms' spins compare the functionals more fairly. The field gradients weren't tested in that way. Quadrupole couplings of B, Zn, Ga, Ge and In may be somewhat off. Searching 47 defects again, with three times the random moves, found a state that was over 0.1 eV lower at 5 of their 154 stable charges (3%), all in oxides.", "definitions": "Couplings are for H = S·A·I, with the state's whole spin S, and include the sign of the isotope's magnetic moment. The isotropic part a is the contact term. The axial part b is half of the dipolar principal value of largest size, so an axial tensor has a + 2b along its axis and a − b across it. At g = 2, 28.0 MHz splits a line by 1 mT. Vzz is the electric field gradient's principal value of largest size, and η is |Vxx − Vyy|/|Vzz|. In the methods other than HSE06, b and Vzz are from the principal values whose axes lie nearest to HSE06's. An atom's spin is the net spin, in electrons, of all the space that is nearer to it than to any other atom, so a vacancy's is shared among its neighbours. The parts by angular momentum are those within its PAW sphere, which misses much of a diffuse orbital and can take in some of a neighbour's. Places are in Å from the defect's middle. They and the axes are in the Cartesian frame of the primitive cell below. A small v is a vacancy.", "structure_in_HSE06": {"in_words": "One Y lies on a 6-fold site of In, with 6 O at 2.19 to 2.30 Å.", "atoms_as_element_x_y_z_spin": ["Y 0.00 0.00 0.00 0.00", "O 1.58 -1.00 1.15 0.00", "O 1.58 1.00 -1.15 0.00", "O -0.85 1.36 1.59 0.00", "O -0.84 -1.36 -1.59 0.00", "O -1.22 1.50 -1.25 0.00", "O -1.22 -1.50 1.25 0.00", "O -3.47 -0.82 -0.93 0.46", "O -3.48 0.83 0.93 0.46"]}, "spin_on_all_atoms_by_element": {"HSE06": {"In": -0.04, "O": 1.04, "Y": 0.0}, "DD-PBE0": {"In": -0.04, "O": 1.04, "Y": 0.0}, "r²SCAN": {"In": -0.03, "O": 1.03, "Y": 0.0}, "PBEsol": {"In": -0.02, "O": 1.02, "Y": 0.0}}, "isotopes": {"⁸⁹Y": {"I": "1/2", "γ/2π_MHz/T": -2.095, "natural_abundance_percent": 100.0, "tests_on_radicals": {"with pure d spin": "none", "with s-like spin": {"all_electron_a_in_HSE06_MHz": -782, "VASP's_error_percent": {"HSE06": 3, "r²SCAN": 4, "PBEsol": 3}}, "VASP's_error_in_b_in_HSE06_percent": 8}}, "¹¹⁵In": {"I": "9/2", "γ/2π_MHz/T": 9.386, "Q_barn": 0.77, "natural_abundance_percent": 95.71, "tests_on_radicals": {"with s-like spin": {"all_electron_a_in_HSE06_MHz": 3007, "VASP's_error_percent": {"HSE06": -3, "r²SCAN": 0, "PBEsol": 1}}, "with pure p spin": {"all_electron_a_in_HSE06_MHz": -489, "VASP's_error_percent": {"HSE06": -3, "r²SCAN": 2, "PBEsol": -2}}, "VASP's_error_in_b_in_HSE06_percent": 0}}, "¹⁷O": {"I": "5/2", "γ/2π_MHz/T": -5.774, "Q_barn": -0.0256, "natural_abundance_percent": 0.038, "tests_on_radicals": {"with s-like spin": {"all_electron_a_in_HSE06_MHz": -275, "VASP's_error_percent": {"HSE06": 3, "r²SCAN": 15, "PBEsol": 6}}, "with pure p spin": {"all_electron_a_in_HSE06_MHz": -58.8, "VASP's_error_percent": {"HSE06": 5, "r²SCAN": 69, "PBEsol": 19}}, "VASP's_error_in_b_in_HSE06_percent": 2}}}, "about_the_shells": "No symmetry was imposed on the runs. The approximate point group has those of the crystal's operations that keep the nearby atoms within 0.07 Å (0.2 Å in a flexible network, if its bonds match), and the main spins and their couplings within 15%, in HSE06 or on a mesh if one was run. Spins and tensors are averaged over it, since the supercell and its k-point often have less symmetry than the defect. Where they split like nuclei by more than that, the group found is too low. A shell is the nuclei of one element that lie about as far from the defect's middle and whose principal values match within about 5% of the largest, by symmetry or by chance. Its values are their mean, and its place, neighbours and axis are those of one of them. Only the defect's own atoms, those with the most spin and the most strongly coupled are given, and none that lies nearly as close to the defect's image in the next cell. The values are for one frozen structure, whose spin can be gathered on fewer atoms than ESR finds. A real centre that hops or tunnels between like distortions shows their average, and one on another of the host's sites may differ.", "approximate_point_group": "C2", "shells": [{"nucleus": "⁸⁹Y", "count": 1, "role": "the defect's own", "place_Å": "0.00 0.00 0.00", "from_the_nearest_atom_with_the_most_spin_Å": 3.69, "neighbours": "6 O at 2.19 to 2.30 Å", "spin_on_each_atom": {"HSE06": 0.0, "DD-PBE0": 0.0, "r²SCAN": 0.0, "PBEsol": 0.0}, "isotropic_a_MHz": {"HSE06": 0.06, "DD-PBE0": 0.09, "r²SCAN": 0.01, "PBEsol": 0.16}, "axial_b_MHz": {"HSE06": 0.06, "DD-PBE0": 0.06, "r²SCAN": 0.07, "PBEsol": 0.07}, "principal_values_in_HSE06_MHz": [0.18, -0.03, 0.03], "axis_of_b_in_HSE06": "0.00 0.71 -0.70"}, {"nucleus": "¹¹⁵In", "count": 1, "place_Å": "-5.23 0.00 0.00", "from_the_nearest_atom_with_the_most_spin_Å": 2.15, "neighbours": "6 O at 2.15 to 2.18 Å", "spin_on_each_atom": {"HSE06": -0.013, "DD-PBE0": -0.012, "r²SCAN": -0.009, "PBEsol": -0.005}, "spin_in_its_sphere_in_HSE06": {"s": -0.01, "p": -0.011, "d": 0.003}, "isotropic_a_MHz": {"HSE06": -253, "DD-PBE0": -244, "r²SCAN": -195, "PBEsol": -135}, "axial_b_MHz": {"HSE06": -7.61, "DD-PBE0": -7.35, "r²SCAN": -4.94, "PBEsol": -2.43}, "principal_values_in_HSE06_MHz": [-268, -249, -242], "axis_of_b_in_HSE06": "1.00 0.00 0.00", "quadrupole_coupling_eQVzz/h_MHz": {"HSE06": -79.5, "DD-PBE0": -79.8, "r²SCAN": -80.5, "PBEsol": -86.1}, "η_in_HSE06": 0.56}, {"nucleus": "¹⁷O", "count": 2, "role": "the one with the most spin in HSE06", "place_Å": "-3.48 0.83 0.93", "neighbours": "3 In at 2.15 to 2.26 Å", "spin_on_each_atom": {"HSE06": 0.46, "DD-PBE0": 0.458, "r²SCAN": 0.418, "PBEsol": 0.365}, "spin_in_its_sphere_in_HSE06": {"s": 0.009, "p": 0.397}, "isotropic_a_MHz": {"HSE06": -43.2, "DD-PBE0": -40.9, "r²SCAN": -60.6, "PBEsol": -22.5}, "core's_part_of_a_in_HSE06_MHz": 64.3, "axial_b_MHz": {"HSE06": -73.3, "DD-PBE0": -72.9, "r²SCAN": -66.1, "PBEsol": -55.6}, "principal_values_in_HSE06_MHz": [-190, 30.5, 29.7], "axis_of_b_in_HSE06": "-0.10 0.67 0.73", "quadrupole_coupling_eQVzz/h_MHz": {"HSE06": -7.5, "DD-PBE0": -7.45, "r²SCAN": -6.35, "PBEsol": -5.08}, "η_in_HSE06": 0.02}, {"nucleus": "¹¹⁵In", "count": 2, "place_Å": "-4.80 2.22 2.57", "from_the_nearest_atom_with_the_most_spin_Å": 2.53, "neighbours": "5 O at 2.10 to 2.20 Å", "spin_on_each_atom": {"HSE06": -0.003, "DD-PBE0": -0.003, "r²SCAN": -0.003, "PBEsol": 0.0}, "spin_in_its_sphere_in_HSE06": {"s": -0.005, "p": -0.004, "d": 0.004}, "isotropic_a_MHz": {"HSE06": -140, "DD-PBE0": -137, "r²SCAN": -136, "PBEsol": -94.5}, "axial_b_MHz": {"HSE06": 1.08, "DD-PBE0": 1.12, "r²SCAN": 1.19, "PBEsol": 1.69}, "principal_values_in_HSE06_MHz": [-142, -141, -138], "axis_of_b_in_HSE06": "-0.07 0.84 0.54", "quadrupole_coupling_eQVzz/h_MHz": {"HSE06": -124, "DD-PBE0": -124, "r²SCAN": -117, "PBEsol": -116}, "η_in_HSE06": 0.83}, {"nucleus": "¹¹⁵In", "count": 2, "place_Å": "-2.20 -0.05 2.56", "from_the_nearest_atom_with_the_most_spin_Å": 2.24, "neighbours": "6 O at 2.16 to 2.24 Å", "spin_on_each_atom": {"HSE06": -0.004, "DD-PBE0": -0.004, "r²SCAN": -0.004, "PBEsol": -0.003}, "spin_in_its_sphere_in_HSE06": {"s": -0.002, "p": -0.003}, "isotropic_a_MHz": {"HSE06": -52.9, "DD-PBE0": -51.6, "r²SCAN": -53.6, "PBEsol": -48.0}, "axial_b_MHz": {"HSE06": -1.07, "DD-PBE0": -1.04, "r²SCAN": -1.16, "PBEsol": -0.91}, "principal_values_in_HSE06_MHz": [-55.0, -52.2, -51.4], "axis_of_b_in_HSE06": "0.70 -0.28 0.66", "quadrupole_coupling_eQVzz/h_MHz": {"HSE06": 154, "DD-PBE0": 153, "r²SCAN": 143, "PBEsol": 145}, "η_in_HSE06": 0.23}, {"nucleus": "¹¹⁵In", "count": 2, "place_Å": "-2.19 2.58 0.30", "from_the_nearest_atom_with_the_most_spin_Å": 2.26, "neighbours": "6 O at 2.12 to 2.26 Å", "spin_on_each_atom": {"HSE06": -0.004, "DD-PBE0": -0.004, "r²SCAN": -0.004, "PBEsol": -0.003}, "spin_in_its_sphere_in_HSE06": {"s": -0.002, "p": -0.003}, "isotropic_a_MHz": {"HSE06": -51.5, "DD-PBE0": -50.3, "r²SCAN": -51.6, "PBEsol": -44.8}, "axial_b_MHz": {"HSE06": -1.24, "DD-PBE0": -1.2, "r²SCAN": -1.38, "PBEsol": -1.11}, "principal_values_in_HSE06_MHz": [-54.0, -50.6, -50.0], "axis_of_b_in_HSE06": "0.78 0.55 -0.31", "quadrupole_coupling_eQVzz/h_MHz": {"HSE06": 167, "DD-PBE0": 167, "r²SCAN": 155, "PBEsol": 151}, "η_in_HSE06": 0.47}, {"nucleus": "¹¹⁵In", "count": 2, "place_Å": "-2.23 -2.54 -5.41", "from_the_nearest_atom_with_the_most_spin_Å": 4.96, "neighbours": "6 O at 2.12 to 2.23 Å", "spin_on_each_atom": {"HSE06": 0.0, "DD-PBE0": 0.0, "r²SCAN": 0.0, "PBEsol": 0.0}, "spin_in_its_sphere_in_HSE06": {"s": -0.001, "d": 0.001}, "isotropic_a_MHz": {"HSE06": -15.1, "DD-PBE0": -14.7, "r²SCAN": -19.0, "PBEsol": -16.7}, "axial_b_MHz": {"HSE06": 0.49, "DD-PBE0": 0.51, "r²SCAN": 0.59, "PBEsol": 0.69}, "principal_values_in_HSE06_MHz": [-15.7, -15.5, -14.1], "axis_of_b_in_HSE06": "-0.25 0.49 0.83", "quadrupole_coupling_eQVzz/h_MHz": {"HSE06": -129, "DD-PBE0": -129, "r²SCAN": -123, "PBEsol": -124}, "η_in_HSE06": 0.53}, {"nucleus": "¹⁷O", "count": 2, "place_Å": "-3.64 3.65 1.55", "from_the_nearest_atom_with_the_most_spin_Å": 2.9, "neighbours": "4 In at 2.11 to 2.25 Å", "spin_on_each_atom": {"HSE06": 0.026, "DD-PBE0": 0.026, "r²SCAN": 0.035, "PBEsol": 0.04}, "spin_in_its_sphere_in_HSE06": {"p": 0.025}, "isotropic_a_MHz": {"HSE06": -0.01, "DD-PBE0": 0.05, "r²SCAN": -1.94, "PBEsol": 0.2}, "core's_part_of_a_in_HSE06_MHz": 4.15, "axial_b_MHz": {"HSE06": -4.94, "DD-PBE0": -4.97, "r²SCAN": -6.18, "PBEsol": -6.59}, "principal_values_in_HSE06_MHz": [-9.89, 5.05, 4.81], "axis_of_b_in_HSE06": "0.01 1.00 0.06", "quadrupole_coupling_eQVzz/h_MHz": {"HSE06": -1.92, "DD-PBE0": -1.91, "r²SCAN": -1.87, "PBEsol": -1.99}, "η_in_HSE06": 0.32}], "agreement_between_methods": {"about": "Each is against HSE06. The overlap is 1 − Σ|s − s′|/Σ(|s| + |s′|) over all atoms, and is 1 where their spins are the same. The counts and the mean are over the shells above that have a principal value of 5 MHz or more in HSE06, and the mean is of the changes' sizes, in the principal value whose axis lies nearest to that of HSE06's largest. DD-PBE0 has nearly HSE06's share of exact exchange in this host, so their agreement is little test.", "DD-PBE0": {"overlap_of_the_atoms'_spins": 1.0, "shells_with_the_same_sign_of_a": "6 of 7", "same_strongest_shell": true, "mean_change_in_the_largest_principal_value_percent": 2}, "r²SCAN": {"overlap_of_the_atoms'_spins": 0.92, "shells_with_the_same_sign_of_a": "7 of 7", "same_strongest_shell": true, "mean_change_in_the_largest_principal_value_percent": 14}, "PBEsol": {"overlap_of_the_atoms'_spins": 0.82, "shells_with_the_same_sign_of_a": "6 of 7", "same_strongest_shell": true, "mean_change_in_the_largest_principal_value_percent": 25}}, "host_crystal": {"space_group": "Ia-3", "primitive_cell_Å": ["5.0785 5.0785 5.0785", "5.0785 -5.0785 -5.0785", "-5.0785 5.0785 -5.0785"], "supercell_matrix": [[-1, 1, 0], [-1, -1, -2], [-1, -2, -1]], "nearest_image_Å": 14.4}, "run_times": ["a rough start in PBEsol or PBEsol+U, an HSE06 relaxation, and the couplings in HSE06 and then in the three other methods, in VASP (160 atoms): 7,312 s on 32 vCPUs (Intel Xeon)."]}